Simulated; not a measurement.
{"material": "amorphous Ca₂Nb₂O₇ on Si", "family": "amorphous insulators on silicon, germanium and other cubic channels", "design": {"channel": "Si", "host": "Ca", "guest": "Nb", "share": 0.5, "nitrogen": 0}, "what": "one periodic stack of amorphous Ca₂Nb₂O₇ and Si(001), with two interfaces", "formula": "Ca20Nb20O86Si88", "method": "A stack is periodic, with two abrupt interfaces on Si(001), and has no native oxide, interlayer, hydrogen or fixed charge. The insulator has just enough extra anions to take the electrons of the faces' cut bonds. The insulator was melted and quenched between the faces by the learned potential PET-MAD, with every mass set to 25 u, under restraints that keep the channel whole, its back bonds free of anions, the anions apart and the film unpolarised. Then r²SCAN relaxed it for up to about eight steps at one k-point, with the channel's inner planes held, and lined up the two sides by the potentials at their atoms. The insulator's edges are medians over 6 cells of the glass alone, which PET-MAD quenched and r²SCAN relaxed. They are from PBE0 with 1/ε∞ of exact exchange, in one snapshot of PET-MAD's zero-point and 300 K vibrations. The channel's edges are HSE06's at r²SCAN's lattice, with the valence edge raised as spin–orbit coupling raises r²SCAN's. The code is our DFT code, but for the channel's lattice and spin–orbit shift and the glass's ε∞, which are VASP's.", "check_against_measurements": {"summary": "This method failed its check, against internal photoemission from one group on 12 channels and photoemission from seven groups on silicon. Between channels, a change in the insulator's conduction edge over the channel's valence edge was 0.68 eV off (root mean square), where 0.5 was allowed and predicting no change gives 0.70. A change of insulator was 0.69 eV off for electrons, against 0.64, and 0.87 for holes, against 0.92. Without silica, both were about twice as far off as predicting no change. Against internal photoemission, the conduction edges of insulators other than silica lay 0.5 eV too low on silicon, on average, and 0.5 eV too high on germanium. Barriers for holes were 0.7 eV too high on average, and Al₂O₃'s and HfO₂'s on silicon 0.9 to 2.3 eV too high. Nine of the alloy channels weren't compared, SiGe among them. The channel's gap, which the barrier for electrons subtracts, is unchecked, as are the density, the permittivity and the bonds.", "properties": {}}, "caveats": ["The potential feels no long-range field, and it sets where the ions near the interface end up, and so the interface's dipole. Melting eight pairs again in r²SCAN moved their mean barriers by up to 0.7 eV, and the standard errors leave that out.", "A stack has a gap if r²SCAN gives it over 0.3 eV at its one k-point. The others are averaged in, and the mean is unsound if they are the majority.", "By our own rule, a cell is partly crystallised if its cations' strongest Bragg peak is over half a perfect crystal's. Glassy ones have 0.15 to 0.4 of it, and some lie between.", "The hybrid's gaps of these glasses can miss those of real films by about 2 eV either way. Silica's is 9.9 eV against a measured 8.9 (Afanas'ev and Stesmans, 2000)."], "this_stack": {"electron_barrier_ev": 1.298, "hole_barrier_ev": 3.587, "r2scan_gap_at_one_k_point_ev": 1.24}, "mean_of_all_stacks": {"electron_barrier_ev": 1.022, "hole_barrier_ev": 3.863, "percent_with_a_gap": 80.0}, "partly_crystallised": false, "strongest_bragg_peak_of_the_cations": 0.219, "mean_atom_of_the_channel_faces": {"bonds_to_insulator_anions": 2.0, "bonds_to_insulator_cations": 0.0, "bonds_along_the_face": 0.0, "share_with_under_four_bonds": 0.0}, "largest_force_left_ev_angstrom": 0.063, "quench_ps": 14.1, "structure_from_learned_potential": {"lattice_angstrom": [[10.88, 0.0, 0.0], [0.0, 10.88, 0.0], [0.0, 0.0, 33.422]], "sites_fractional": [["Si", 0.9873, 0.9822, 0.4076], ["Si", 0.2617, 0.2778, 0.4062], ["Si", 0.9821, 0.4826, 0.407], ["Si", 0.2739, 0.767, 0.4066], ["Si", 0.479, 0.9838, 0.4089], ["Si", 0.7811, 0.266, 0.4114], ["Si", 0.4755, 0.4806, 0.4105], ["Si", 0.7667, 0.7781, 0.4102], ["Si", 0.1243, 0.3822, 0.3647], ["Si", 0.3706, 0.1262, 0.3679], ["Si", 0.1284, 0.8743, 0.3675], ["Si", 0.3785, 0.6223, 0.3664], ["Si", 0.6274, 0.3732, 0.372], ["Si", 0.8802, 0.1268, 0.367], ["Si", 0.6249, 0.8795, 0.3679], ["Si", 0.8673, 0.6257, 0.3696], ["Si", 0.0023, 0.2506, 0.3254], ["Si", 0.2493, 0.0013, 0.3259], ["Si", 0.9993, 0.7469, 0.3275], ["Si", 0.2506, 0.5044, 0.3248], ["Si", 0.5037, 0.2493, 0.3279], ["Si", 0.7505, 0.0036, 0.3263], ["Si", 0.5025, 0.7512, 0.3263], ["Si", 0.7459, 0.499, 0.3277], ["Si", 0.125, 0.125, 0.2848], ["Si", 0.375, 0.375, 0.2848], ["Si", 0.125, 0.625, 0.2848], ["Si", 0.375, 0.875, 0.2848], ["Si", 0.625, 0.125, 0.2848], ["Si", 0.875, 0.375, 0.2848], ["Si", 0.625, 0.625, 0.2848], ["Si", 0.875, 0.875, 0.2848], ["Si", 0.0, 0.0, 0.2441], ["Si", 0.25, 0.25, 0.2441], ["Si", 0.0, 0.5, 0.2441], ["Si", 0.25, 0.75, 0.2441], ["Si", 0.5, 0.0, 0.2441], ["Si", 0.75, 0.25, 0.2441], ["Si", 0.5, 0.5, 0.2441], ["Si", 0.75, 0.75, 0.2441], ["Si", 0.125, 0.375, 0.2035], ["Si", 0.375, 0.125, 0.2035], ["Si", 0.125, 0.875, 0.2035], ["Si", 0.375, 0.625, 0.2035], ["Si", 0.625, 0.375, 0.2035], ["Si", 0.875, 0.125, 0.2035], ["Si", 0.625, 0.875, 0.2035], ["Si", 0.875, 0.625, 0.2035], ["Si", 0.0, 0.25, 0.1628], ["Si", 0.25, 0.0, 0.1628], ["Si", 0.0, 0.75, 0.1628], ["Si", 0.25, 0.5, 0.1628], ["Si", 0.5, 0.25, 0.1628], ["Si", 0.75, 0.0, 0.1628], ["Si", 0.5, 0.75, 0.1628], ["Si", 0.75, 0.5, 0.1628], ["Si", 0.125, 0.125, 0.1221], ["Si", 0.375, 0.375, 0.1221], ["Si", 0.125, 0.625, 0.1221], ["Si", 0.375, 0.875, 0.1221], ["Si", 0.625, 0.125, 0.1221], ["Si", 0.875, 0.375, 0.1221], ["Si", 0.625, 0.625, 0.1221], ["Si", 0.875, 0.875, 0.1221], ["Si", 0.0013, 0.9993, 0.0798], ["Si", 0.2468, 0.2548, 0.0799], ["Si", 0.9955, 0.501, 0.0804], ["Si", 0.2504, 0.7549, 0.0822], ["Si", 0.4968, 0.0011, 0.0803], ["Si", 0.754, 0.2493, 0.0806], ["Si", 0.5021, 0.4959, 0.0829], ["Si", 0.75, 0.7538, 0.0799], ["Si", 0.1114, 0.3718, 0.0383], ["Si", 0.3792, 0.1351, 0.039], ["Si", 0.1354, 0.8805, 0.0385], ["Si", 0.3767, 0.6241, 0.0457], ["Si", 0.6284, 0.3778, 0.041], ["Si", 0.8754, 0.1224, 0.0384], ["Si", 0.6174, 0.8734, 0.0388], ["Si", 0.8781, 0.6312, 0.038], ["Si", 0.011, 0.225, 0.9926], ["Si", 0.2401, 0.0355, 0.9964], ["Si", 0.0321, 0.7335, 0.9985], ["Si", 0.2326, 0.5207, 0.007], ["Si", 0.5247, 0.2401, 0.9981], ["Si", 0.7272, 0.0157, 0.9995], ["Si", 0.509, 0.722, 0.0005], ["Si", 0.7266, 0.5253, 0.0007], ["O", 0.0159, 0.6559, 0.5222], ["O", 0.952, 0.1145, 0.6055], ["O", 0.8547, 0.696, 0.605], ["O", 0.1582, 0.7939, 0.8788], ["O", 0.9125, 0.1043, 0.5249], ["Nb", 0.1592, 0.0943, 0.8049], ["O", 0.0886, 0.3262, 0.737], ["Ca", 0.522, 0.7351, 0.4727], ["O", 0.1501, 0.8235, 0.585], ["O", 0.7568, 0.2017, 0.454], ["O", 0.4894, 0.289, 0.954], ["O", 0.2265, 0.4515, 0.8927], ["Ca", 0.6057, 0.9995, 0.8287], ["Nb", 0.0219, 0.3397, 0.7871], ["O", 0.3957, 0.8996, 0.7875], ["O", 0.316, 0.6639, 0.6242], ["O", 0.2815, 0.6883, 0.7402], ["Ca", 0.2499, 0.8633, 0.6504], ["O", 0.9173, 0.7637, 0.8451], ["O", 0.6914, 0.9862, 0.5345], ["O", 0.2161, 0.446, 0.6666], ["O", 0.1466, 0.6328, 0.9878], ["Nb", 0.7389, 0.3531, 0.8231], ["O", 0.5254, 0.0897, 0.8905], ["O", 0.4388, 0.7568, 0.96], ["O", 0.2601, 0.6616, 0.53], ["O", 0.0025, 0.1308, 0.7809], ["O", 0.2466, 0.0752, 0.7566], ["O", 0.9627, 0.2578, 0.949], ["O", 0.2864, 0.0438, 0.8478], ["Nb", 0.7957, 0.8154, 0.6429], ["Nb", 0.9985, 0.0378, 0.6542], ["Ca", 0.7045, 0.1661, 0.9214], ["O", 0.9343, 0.8718, 0.5495], ["Ca", 0.5791, 0.8803, 0.5869], ["O", 0.2965, 0.398, 0.5795], ["O", 0.1571, 0.2046, 0.5298], ["Ca", 0.2388, 0.7929, 0.9403], ["O", 0.0443, 0.0496, 0.8531], ["O", 0.2244, 0.7122, 0.4497], ["Nb", 0.7994, 0.0853, 0.5675], ["O", 0.3741, 0.9072, 0.708], ["Ca", 0.3021, 0.0704, 0.4737], ["O", 0.1631, 0.074, 0.6586], ["Nb", 0.8055, 0.503, 0.9034], ["O", 0.5813, 0.392, 0.8036], ["Ca", 0.8458, 0.9209, 0.4894], ["O", 0.8463, 0.3614, 0.7762], ["O", 0.5129, 0.5499, 0.4502], ["Nb", 0.365, 0.4012, 0.9203], ["Ca", 0.2055, 0.5049, 0.7355], ["O", 0.3662, 0.383, 0.7416], ["Nb", 0.4513, 0.0273, 0.7453], ["O", 0.2552, 0.9386, 0.5212], ["Nb", 0.2804, 0.8319, 0.8418], ["O", 0.3078, 0.6755, 0.8297], ["O", 0.7778, 0.532, 0.8389], ["Nb", 0.8864, 0.0899, 0.8344], ["O", 0.4362, 0.1646, 0.7128], ["O", 0.1954, 0.2242, 0.4456], ["O", 0.7732, 0.9738, 0.9564], ["O", 0.8233, 0.8062, 0.6969], ["Ca", 0.2418, 0.2291, 0.7012], ["O", 0.4784, 0.7873, 0.5359], ["O", 0.5072, 0.0406, 0.4526], ["O", 0.3716, 0.3735, 0.4195], ["Nb", 0.1502, 0.6081, 0.4896], ["Ca", 0.6088, 0.1638, 0.4995], ["O", 0.8794, 0.8785, 0.4174], ["Ca", 0.7766, 0.1465, 0.7441], ["O", 0.9871, 0.8741, 0.6377], ["O", 0.1663, 0.2607, 0.8194], ["O", 0.2108, 0.4451, 0.4959], ["O", 0.9256, 0.2732, 0.8414], ["O", 0.6205, 0.6256, 0.9879], ["Ca", 0.9339, 0.8733, 0.7505], ["O", 0.154, 0.8849, 0.7978], ["O", 0.0769, 0.4957, 0.7968], ["Nb", 0.0019, 0.7352, 0.575], ["O", 0.7525, 0.6655, 0.9051], ["Ca", 0.0785, 0.2941, 0.8921], ["O", 0.2955, 0.9982, 0.9514], ["O", 0.8224, 0.9833, 0.7955], ["O", 0.4085, 0.2343, 0.5107], ["O", 0.7046, 0.2169, 0.5629], ["O", 0.7265, 0.3509, 0.8832], ["Nb", 0.7722, 0.7071, 0.8262], ["Ca", 0.5383, 0.7094, 0.9004], ["Nb", 0.2314, 0.5225, 0.6182], ["O", 0.7169, 0.1832, 0.8166], ["O", 0.3805, 0.8677, 0.4233], ["O", 0.6153, 0.9808, 0.7418], ["O", 0.1151, 0.868, 0.7135], ["Ca", 0.8768, 0.8566, 0.91], ["O", 0.0125, 0.7952, 0.9557], ["Ca", 0.0865, 0.0237, 0.5568], ["O", 0.7693, 0.7277, 0.7718], ["Nb", 0.3194, 0.8198, 0.5544], ["O", 0.9069, 0.0632, 0.6994], ["O", 0.4794, 0.5053, 0.9021], ["Nb", 0.5032, 0.3, 0.759], ["Nb", 0.2479, 0.8474, 0.7472], ["O", 0.379, 0.9084, 0.5984], ["O", 0.9688, 0.4949, 0.8956], ["O", 0.0232, 0.0244, 0.4524], ["Nb", 0.2763, 0.3211, 0.5292], ["O", 0.0803, 0.5801, 0.6003], ["O", 0.6392, 0.7975, 0.8454], ["Nb", 0.3639, 0.0638, 0.8985], ["O", 0.0419, 0.5418, 0.447], ["O", 0.3102, 0.4595, 0.9707], ["Ca", 0.9959, 0.2181, 0.4745], ["O", 0.6301, 0.1323, 0.9881], ["O", 0.6315, 0.7765, 0.648], ["Ca", 0.6328, 0.7842, 0.7213], ["O", 0.7554, 0.9663, 0.6148], ["O", 0.4811, 0.1478, 0.7892], ["O", 0.8963, 0.3652, 0.4232], ["O", 0.2998, 0.2232, 0.906], ["O", 0.7171, 0.7667, 0.4555], ["O", 0.7924, 0.0338, 0.8769], ["O", 0.7786, 0.4657, 0.9593], ["Ca", 0.1127, 0.5991, 0.8555], ["O", 0.393, 0.8713, 0.8858], ["O", 0.1289, 0.1308, 0.9872], ["O", 0.6381, 0.2929, 0.7288]]}, "structure_after_r2scan": {"lattice_angstrom": [[10.88, 0.0, 0.0], [0.0, 10.88, 0.0], [0.0, 0.0, 33.422]], "sites_fractional": [["Si", 0.9915, 0.9825, 0.4063], ["Si", 0.263, 0.2797, 0.4071], ["Si", 0.9814, 0.4787, 0.4064], ["Si", 0.2711, 0.7658, 0.4046], ["Si", 0.48, 0.9816, 0.4069], ["Si", 0.7806, 0.2628, 0.4114], ["Si", 0.4779, 0.4808, 0.409], ["Si", 0.7728, 0.7769, 0.4086], ["Si", 0.1252, 0.3801, 0.3648], ["Si", 0.3701, 0.1266, 0.368], ["Si", 0.1286, 0.874, 0.3657], ["Si", 0.3777, 0.6209, 0.3658], ["Si", 0.6285, 0.3715, 0.3718], ["Si", 0.8804, 0.1263, 0.367], ["Si", 0.6268, 0.8769, 0.3672], ["Si", 0.8694, 0.6234, 0.3689], ["Si", 0.002, 0.2501, 0.3252], ["Si", 0.2504, 0.0019, 0.3253], ["Si", 0.9988, 0.7461, 0.3266], ["Si", 0.2499, 0.5032, 0.3244], ["Si", 0.5035, 0.2497, 0.3277], ["Si", 0.7514, 0.0033, 0.326], ["Si", 0.5018, 0.7502, 0.3259], ["Si", 0.746, 0.4977, 0.3272], ["Si", 0.125, 0.125, 0.2848], ["Si", 0.375, 0.375, 0.2848], ["Si", 0.125, 0.625, 0.2848], ["Si", 0.375, 0.875, 0.2848], ["Si", 0.625, 0.125, 0.2848], ["Si", 0.875, 0.375, 0.2848], ["Si", 0.625, 0.625, 0.2848], ["Si", 0.875, 0.875, 0.2848], ["Si", 0.0, 0.0, 0.2441], ["Si", 0.25, 0.25, 0.2441], ["Si", 0.0, 0.5, 0.2441], ["Si", 0.25, 0.75, 0.2441], ["Si", 0.5, 0.0, 0.2441], ["Si", 0.75, 0.25, 0.2441], ["Si", 0.5, 0.5, 0.2441], ["Si", 0.75, 0.75, 0.2441], ["Si", 0.125, 0.375, 0.2035], ["Si", 0.375, 0.125, 0.2035], ["Si", 0.125, 0.875, 0.2035], ["Si", 0.375, 0.625, 0.2035], ["Si", 0.625, 0.375, 0.2035], ["Si", 0.875, 0.125, 0.2035], ["Si", 0.625, 0.875, 0.2035], ["Si", 0.875, 0.625, 0.2035], ["Si", 0.0, 0.25, 0.1628], ["Si", 0.25, 0.0, 0.1628], ["Si", 0.0, 0.75, 0.1628], ["Si", 0.25, 0.5, 0.1628], ["Si", 0.5, 0.25, 0.1628], ["Si", 0.75, 0.0, 0.1628], ["Si", 0.5, 0.75, 0.1628], ["Si", 0.75, 0.5, 0.1628], ["Si", 0.125, 0.125, 0.1221], ["Si", 0.375, 0.375, 0.1221], ["Si", 0.125, 0.625, 0.1221], ["Si", 0.375, 0.875, 0.1221], ["Si", 0.625, 0.125, 0.1221], ["Si", 0.875, 0.375, 0.1221], ["Si", 0.625, 0.625, 0.1221], ["Si", 0.875, 0.875, 0.1221], ["Si", 0.0017, 0.9985, 0.0802], ["Si", 0.2463, 0.2533, 0.0796], ["Si", 0.9963, 0.499, 0.08], ["Si", 0.2512, 0.7534, 0.0823], ["Si", 0.4969, 0.9996, 0.0804], ["Si", 0.7537, 0.2488, 0.0806], ["Si", 0.5028, 0.4948, 0.083], ["Si", 0.7496, 0.7525, 0.08], ["Si", 0.1095, 0.3672, 0.0373], ["Si", 0.376, 0.1299, 0.0388], ["Si", 0.1332, 0.8776, 0.0387], ["Si", 0.3748, 0.6197, 0.0457], ["Si", 0.6265, 0.3748, 0.0405], ["Si", 0.8732, 0.1184, 0.039], ["Si", 0.6148, 0.8693, 0.0388], ["Si", 0.8758, 0.6283, 0.038], ["Si", 0.006, 0.218, 0.9928], ["Si", 0.2349, 0.0298, 0.9966], ["Si", 0.0302, 0.7306, 0.9993], ["Si", 0.2312, 0.5166, 0.0071], ["Si", 0.523, 0.2336, 0.9989], ["Si", 0.7262, 0.0108, 0.0004], ["Si", 0.5062, 0.7175, 0.0008], ["Si", 0.7243, 0.5228, 0.0006], ["O", 0.0232, 0.6496, 0.5227], ["O", 0.9479, 0.0745, 0.6096], ["O", 0.851, 0.6716, 0.5996], ["O", 0.1512, 0.7728, 0.8771], ["O", 0.9144, 0.0928, 0.5266], ["Nb", 0.1535, 0.0783, 0.806], ["O", 0.0841, 0.3043, 0.7373], ["Ca", 0.5289, 0.7409, 0.4654], ["O", 0.1607, 0.8127, 0.584], ["O", 0.7571, 0.199, 0.4545], ["O", 0.4832, 0.2826, 0.955], ["O", 0.2223, 0.4295, 0.892], ["Ca", 0.6044, 0.9876, 0.8316], ["Nb", 0.0167, 0.3223, 0.7871], ["O", 0.3799, 0.8763, 0.7846], ["O", 0.3178, 0.6257, 0.6339], ["O", 0.2256, 0.6795, 0.7389], ["Ca", 0.2636, 0.8299, 0.646], ["O", 0.8998, 0.7658, 0.8428], ["O", 0.7001, 0.9618, 0.5328], ["O", 0.2036, 0.4057, 0.6654], ["O", 0.1439, 0.6289, 0.9884], ["Nb", 0.7299, 0.3408, 0.8219], ["O", 0.5221, 0.0737, 0.8923], ["O", 0.434, 0.7509, 0.9603], ["O", 0.2657, 0.6632, 0.527], ["O", 0.995, 0.1158, 0.7813], ["O", 0.2373, 0.0595, 0.7571], ["O", 0.9513, 0.2454, 0.949], ["O", 0.283, 0.029, 0.8471], ["Nb", 0.7898, 0.7797, 0.6404], ["Nb", 0.0012, 0.9939, 0.6575], ["Ca", 0.7104, 0.1546, 0.9226], ["O", 0.9424, 0.8623, 0.5506], ["Ca", 0.5863, 0.8441, 0.5807], ["O", 0.297, 0.386, 0.5774], ["O", 0.1475, 0.2068, 0.5303], ["Ca", 0.2328, 0.7812, 0.9399], ["O", 0.0377, 0.0386, 0.8539], ["O", 0.218, 0.7152, 0.4479], ["Nb", 0.8014, 0.0583, 0.5684], ["O", 0.35, 0.8867, 0.7065], ["Ca", 0.295, 0.0603, 0.4678], ["O", 0.1614, 0.0478, 0.656], ["Nb", 0.8023, 0.4882, 0.9028], ["O", 0.5761, 0.3651, 0.7991], ["Ca", 0.8586, 0.9053, 0.4888], ["O", 0.8391, 0.3404, 0.7749], ["O", 0.5185, 0.5514, 0.4482], ["Nb", 0.3627, 0.3892, 0.9209], ["Ca", 0.2016, 0.481, 0.7334], ["O", 0.3655, 0.3607, 0.7384], ["Nb", 0.4486, 0.9914, 0.744], ["O", 0.2521, 0.9503, 0.5209], ["Nb", 0.2739, 0.8151, 0.8409], ["O", 0.3053, 0.6602, 0.8281], ["O", 0.7733, 0.5158, 0.8373], ["Nb", 0.8792, 0.0774, 0.8337], ["O", 0.4307, 0.1362, 0.7124], ["O", 0.1976, 0.2301, 0.4476], ["O", 0.7727, 0.9686, 0.9569], ["O", 0.8178, 0.7695, 0.6948], ["Ca", 0.2353, 0.2033, 0.6995], ["O", 0.4764, 0.7958, 0.5265], ["O", 0.5091, 0.0316, 0.4515], ["O", 0.3734, 0.375, 0.4194], ["Nb", 0.1512, 0.6044, 0.4877], ["Ca", 0.609, 0.1454, 0.4996], ["O", 0.8844, 0.8784, 0.4165], ["Ca", 0.7858, 0.1427, 0.7424], ["O", 0.9856, 0.8322, 0.6351], ["O", 0.1604, 0.2459, 0.8194], ["O", 0.2179, 0.4458, 0.4949], ["O", 0.9209, 0.2592, 0.8409], ["O", 0.6188, 0.6231, 0.9865], ["Ca", 0.9054, 0.8535, 0.75], ["O", 0.1421, 0.874, 0.7981], ["O", 0.0713, 0.4787, 0.7958], ["Nb", 0.0063, 0.7258, 0.5766], ["O", 0.7485, 0.6521, 0.9012], ["Ca", 0.0737, 0.2753, 0.893], ["O", 0.2897, 0.9863, 0.9518], ["O", 0.8076, 0.9784, 0.7934], ["O", 0.4045, 0.2181, 0.51], ["O", 0.7025, 0.1866, 0.5664], ["O", 0.7212, 0.339, 0.8829], ["Nb", 0.759, 0.6939, 0.8277], ["Ca", 0.5323, 0.6965, 0.9023], ["Nb", 0.2285, 0.4947, 0.6195], ["O", 0.7113, 0.1699, 0.8199], ["O", 0.3775, 0.8678, 0.4208], ["O", 0.6023, 0.9315, 0.7348], ["O", 0.0864, 0.8773, 0.7115], ["Ca", 0.8731, 0.8462, 0.9108], ["O", 0.0113, 0.7889, 0.9556], ["Ca", 0.09, 0.0233, 0.5593], ["O", 0.7535, 0.7085, 0.7727], ["Nb", 0.3203, 0.8205, 0.5481], ["O", 0.8964, 0.0369, 0.6983], ["O", 0.4728, 0.4935, 0.9003], ["Nb", 0.4988, 0.2674, 0.7533], ["Nb", 0.2184, 0.8422, 0.7448], ["O", 0.3913, 0.8763, 0.5961], ["O", 0.9648, 0.4794, 0.8938], ["O", 0.0333, 0.0221, 0.4511], ["Nb", 0.2754, 0.3124, 0.5264], ["O", 0.0859, 0.5687, 0.6007], ["O", 0.6235, 0.7834, 0.8455], ["Nb", 0.3601, 0.049, 0.8991], ["O", 0.0404, 0.5379, 0.4469], ["O", 0.3068, 0.4616, 0.9689], ["Ca", 0.9923, 0.212, 0.4755], ["O", 0.63, 0.1283, 0.988], ["O", 0.6286, 0.7335, 0.6445], ["Ca", 0.6294, 0.7339, 0.7179], ["O", 0.7507, 0.9305, 0.6137], ["O", 0.4928, 0.1141, 0.7857], ["O", 0.8951, 0.3626, 0.4231], ["O", 0.299, 0.2073, 0.9064], ["O", 0.7278, 0.7613, 0.4544], ["O", 0.7884, 0.0175, 0.8765], ["O", 0.7766, 0.4622, 0.9589], ["Ca", 0.1203, 0.5734, 0.855], ["O", 0.3832, 0.8554, 0.8855], ["O", 0.1254, 0.1257, 0.985], ["O", 0.6347, 0.2741, 0.7238]]}, "definitions": "The barrier for holes is the channel's valence edge less the insulator's, and that for electrons is the insulator's conduction edge less the channel's. By our own rule, the glass's valence edge passes over one filled level for every 20 anions, which in oxides usually puts it 0.2 to 0.7 eV under the highest, and with nitrogen can put it further. Its conduction edge passes over up to as many empty levels that are spread over fewer than ten atoms.", "run_times": ["r²SCAN and HSE06 on the channel's crystal in our DFT code (8 atoms): 26 s on 16 vCPUs (Intel Xeon).", "melt, quench and vibrations of the glass with PET-MAD, 6 runs (99 atoms): 1,328 to 2,521 s each on 4 vCPUs (AMD EPYC, Intel Xeon).", "r²SCAN relaxation of the glass in our DFT code, 6 runs (99 atoms): 115 to 807 s each on 16 vCPUs (AMD EPYC, Intel Xeon).", "levels of the glass in our DFT code, once with HSE06 and twice with dielectric-dependent PBE0, 6 runs (99 atoms): 326 to 483 s each on 16 vCPUs (AMD EPYC, Intel Xeon).", "melt and quench of the insulator on the channel with PET-MAD, 10 runs (214 atoms): 561 to 1,472 s each on 16 vCPUs (AMD EPYC, Intel Xeon).", "r²SCAN relaxation of the stack in our DFT code, 10 runs (214 atoms): 113 to 290 s each on 16 vCPUs (AMD EPYC, Intel Xeon)."]}